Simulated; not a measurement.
{"formula": "CuO", "space_group": "C2/c", "property": "the electronic and static permittivities, Born charges and optical vibrations at Γ", "method": {"name": "the dielectric response, starting from the crystal as relaxed in HSEsol", "program": "our DFT code", "run_in": "HSEsol", "as_run": ["Our DFT code calculated the response to a field and the vibrations at Γ by perturbation theory in HSEsol, for the relaxed crystal, in its magnetic order and averaged over that order's domains. The force constants come from a coarser k-mesh than usual, on which soft polar vibrations come out too soft."], "by_quantity": ["birefringence: HSEsol, of the electrons alone, at long wavelengths; in size", "refractive index: HSEsol, of the electrons alone, at long wavelengths"], "in_general": "Perturbation theory gives the electronic permittivity and, except in most magnets, the Born charges. Where it can't take the ground state's functional, another stands in. Harmonic vibrations give the ions' part. Against measurements, r²SCAN's electronic permittivity was typically 5% off (HSE06's 2%), at worst 31% high or 66% low, and the top frequency 3%. Across 120 crystals, r²SCAN's static permittivity was typically 4% off below 20, and 21% above. Our DFT code gives the electrons' response and force constants. A repeat uses VASP. Our own scripts take slopes where runs give only forces or Berry phases, impose symmetry and sum rules, find the modes, and apply Gonze and Lee's formulas."}, "notes": ["Our DFT code calculated the response to a field and the vibrations at Γ by perturbation theory in HSEsol, for the relaxed crystal, in its magnetic order and averaged over that order's domains. The force constants come from a coarser k-mesh than usual, on which soft polar vibrations come out too soft."], "values": {"electronic_permittivity": 5.4, "static_permittivity": 7.7, "refractive_index": 2.325, "birefringence": 0.26, "lowest_optical_vibration_at_Γ_in_cm⁻¹": 176, "highest_vibration_at_Γ_without_the_longitudinal_shift_in_cm⁻¹": 698, "highest_vibration_at_Γ_with_the_longitudinal_shift_in_cm⁻¹": 698}, "structure": {"cell": {"a": 4.291, "b": 3.805, "c": 5.104, "beta": 94.28}, "sites": [["Cu", "4c", 0.25, 0.25, 0], ["O", "4e", 0, 0.028, 0.25]], "relaxed_in": "HSEsol", "starting_structure": "a measured one from the Crystallography Open Database"}, "notes_on_the_results": {"notes": ["Electronic permittivity ε∞, with the ions held: 4.92 along b, and from 5.15 to 6.14 in the plane of a and c, with a mean of 5.40. Well below the gap and above the vibrations, the mean gives a refractive index of 2.325, and the birefringence is 0.260.", "Born charges in e, as means over directions: Cu +1.85 (principal values +0.83, +2.13 and +2.59), O −1.85 (principal values −2.13, −1.77 and −1.65).", "Static permittivity, with the ions free and the cell held: 7.09 along b, and from 7.42 to 8.73 in the plane of a and c, with a mean of 7.74. Of the 2.34 that the ions add to the mean, 0.85 comes from the vibration at 572 cm⁻¹ (kinetic energy 80% O and 20% Cu), 0.75 from that at 520 cm⁻¹ (75% O and 25% Cu) and 0.71 from that at 499 cm⁻¹ (74% O and 26% Cu). The polar vibrations' mean frequency, weighted by what each adds and taken over inverse squares, is 530 cm⁻¹. That leaves out those under 499 cm⁻¹, which together add only 0.02.", "Optical vibrations at Γ, without the longitudinal shift, in cm⁻¹: 176*, 182*, 323, 340*, 350, 499*, 520*, 572*, 698. Those marked * are infrared-active. The lowest one's kinetic energy is 95% Cu, and the highest one's 100% O. With the field that a long polar wave brings, the polar vibrations reach 681 cm⁻¹ at most, so the highest frequency is still the 698 of one that isn't polar."]}, "run_times": {"this_calculation": ["Our DFT code, HSEsol DFPT Γ-point phonons with their ground state (8 atoms, 54 k-points, spin-polarised): 15 min on 16 vCPUs (AMD EPYC).", "Our DFT code, HSEsol single point (8 atoms, 112 k-points, spin-polarised): 2.7 min on 16 vCPUs (AMD EPYC).", "Our DFT code, HSEsol DFPT permittivity and Born charges with their ground state (8 atoms, 112 k-points, spin-polarised): 17 min on 16 vCPUs (AMD EPYC).", "Together these used 9.2 vCPU-hours."]}}